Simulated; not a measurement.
{"formula": "PuSeI", "space_group": "Pmmn", "property": "a calculation that gave no result", "of": {"calculation": "an absorption spectrum", "settings": {"gap": "HSE06", "wavelength": 589, "thickness": 500}}, "method": {"name": "an absorption spectrum, for the crystal as relaxed in r²SCAN+rVV10", "program": "dft"}, "notes": ["The remaining notes are on the crystal's structure and ground state.", "A partly filled 5f shell has several states in r²SCAN, and a calculation can end in one that is up to 0.1 eV per atom above the lowest, with another gap and another ranking of the magnetic orders.", "With moments on an open 5f shell, the gap in r²SCAN+rVV10 was typically one to two thirds of HSE06's in our tests, both without spin–orbit coupling, which may narrow them.", "With spin–orbit coupling a gap in r²SCAN+rVV10 is usually too narrow, so it needn't be nearer the real one than the gap without.", "r²SCAN+rVV10 can choose the wrong magnetic order, or give one to a crystal that really has none."], "caution": "The crystal's structure or ground state is in some doubt; see the notes after the results.", "structure": {"origin_choice": 2, "cell": {"a": 4.438, "b": 5.724, "c": 8.76}, "sites": [["Pu", "2a", 0.25, 0.25, 0.1337], ["Se", "2b", 0.25, 0.75, 0.085], ["I", "2b", 0.25, 0.75, 0.6187]], "relaxed_in": "r²SCAN+rVV10", "starting_structure": "a calculated one, made by putting other elements into a structure from the Materials Project or the Crystallography Open Database and relaxing it with the learned potential PET-OMat"}, "ground_state": {"method": "r²SCAN+rVV10", "program": "dft", "energy_above_hull_meV_per_atom": 41, "magnetic_order": "antiferromagnetic"}, "notes_on_the_results": {"notes": ["The electrons settled in another state when the spectrum was calculated.", "The remaining notes are on the crystal's structure and ground state.", "The ground state's moments on plutonium are the spins alone, without the orbital moments that spin–orbit coupling brings. The real moments on plutonium, and their order, may be quite different, or they may vanish.", "In its magnetic order, a distortion shifts atoms by up to 0.01 Å, which is averaged out in the structure that is given.", "The ground state's band edges weren't searched for again with spin–orbit coupling, so its gap with that may be too wide."]}, "run_times": {"this_calculation": ["r²SCAN+rVV10 single point with independent-particle optics, with its SCF unconverged, 2 runs (24 atoms, 64 k-points, spin-polarised): 13 min (1 k-point for the optics, 137 empty bands) and 17 min (246 empty bands) on 16 vCPUs (Intel Xeon).", "r²SCAN+rVV10 single point with independent-particle optics (24 atoms, 64 k-points, 1 k-point for the optics, 137 empty bands, spin-polarised): 29 min on 32 vCPUs (Intel Xeon).", "Together these used 23 vCPU-hours."]}}